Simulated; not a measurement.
{"formula": "C6H8AgN3O2", "space_group": "P2_1", "property": "refractive index and optical absorption", "method": {"name": "r²SCAN+rVV10 by independent particles, moved to HSE06's gap, without excitons, local fields, phonons or spin–orbit coupling", "program": "dft", "known_error": "In our tests on 54 crystals with direct gaps over 1.2 eV, it missed the refractive index measured below the gap by 3% on average, while Abbe numbers were about a quarter too high, and absorption near the edge was often only half the measured."}, "notes": ["Local fields would lower the index and the absorption most for light polarised perpendicular to its chains.", "The remaining notes are on the crystal's structure and ground state.", "r²SCAN+rVV10 puts Cu's and Ag's filled d levels too high, so such a compound's gap is typically 0.6 to 1.1 eV too narrow, and can close."], "structure": {"cell": {"a": 5.697, "b": 7.334, "c": 9.015, "beta": 104.24}, "sites": [["Ag", "2a", -0.009, 0.0005, 0.2884], ["C", "2a", 0.1663, 0.4404, 0.4079], ["C", "2a", 0.4421, 0.3498, 0.6074], ["C", "2a", 0.4075, 0.9657, 0.119], ["C", "2a", 0.4376, 0.906, 0.9613], ["C", "2a", 0.4614, 0.8011, 0.2286], ["C", "2a", 0.5347, 0.3298, 0.4814], ["O", "2a", 0.2519, 0.8697, 0.8593], ["O", "2a", 0.346, 0.395, 0.0518], ["N", "2a", 0.1635, 0.0396, 0.108], ["N", "2a", 0.211, 0.4205, 0.5586], ["N", "2a", 0.3583, 0.387, 0.3577], ["H", "2a", -0.0015, 0.4862, 0.3331], ["H", "2a", 0.0474, 0.9768, 0.0178], ["H", "2a", 0.1661, 0.1741, 0.0793], ["H", "2a", 0.3672, 0.387, 0.2433], ["H", "2a", 0.2967, 0.7196, 0.213], ["H", "2a", 0.2957, 0.7761, 0.5318], ["H", "2a", 0.4032, 0.215, 0.805], ["H", "2a", 0.4606, 0.5737, 0.839]], "relaxed_in": "r²SCAN+rVV10", "starting_structure": "a measured one from the Crystallography Open Database"}, "values": {"refractive_index_at_long_wavelengths": 1.75, "electronic_permittivity": 3.06, "refractive_index_at_589_nm": 1.78, "refractive_index_at_589_nm_by_polarisation": {"along b": 1.65, "at 13° from c": 1.84, "at 27° from a": 1.85}, "birefringence_at_long_wavelengths": 0.188, "birefringence_at_589_nm": 0.203, "abbe_number": 38, "onset_of_direct_absorption_at_1_per_μm_eV": 5.34, "onset_above_band_gap_eV": 0.06, "onset_of_direct_absorption_at_10_per_μm_eV": 5.62, "direct_absorption_at_589_nm_per_μm": 0, "efficiency_of_an_ideal_solar_cell_0.5_μm_thick_by_direct_absorption_percent": 0.0}, "ground_state": {"method": "r²SCAN+rVV10", "program": "dft", "energy_above_hull_meV_per_atom": 181, "magnetic_order": "none"}, "notes_on_the_results": {"notes": ["Every transition is moved up by 1.05 eV, which makes the least direct gap 5.27 eV, as in HSE06. That is also its band gap.", "The transition across r²SCAN+rVV10's least direct gap, at Γ, is weak: its Kane energy 2|p|²/m is 0.08 eV, as a mean over polarisations. The first transition at that point whose mean Kane energy is 1 eV or more lies 0.59 eV higher.", "Some polarisation reaches 1 per μm at 5.29 eV, and at 5.80 eV all of them do, a spread of 0.51 eV. The first polarisation lies along b and the last at 36° from c, 90° apart.", "Up to 12 eV, the mean ε₂, smoothed, has peaks of 2.6 at 6.5 eV, 3.1 at 7.4 eV, 2.9 at 8.1 eV and 2.4 at 9.6 eV.", "The onsets share the error of HSE06's gap. In our tests on crystals other than halides to which it gave 4 to 6 eV, HSE06 missed 14 measured band gaps by 0.4 eV on average, nearly always too narrow, and 28 edges of absorption by as much, either way.", "The remaining notes are on the crystal's structure and ground state.", "Its volume ends 5% smaller than in the measured structure from which it began. The calculation leaves out thermal and zero-point expansion."]}, "run_times": {"this_property": ["HSE06 single point with band energies (40 atoms, 16 k-points, bands at 4 k-points): 42 s on 16 vCPUs (AMD EPYC).", "r²SCAN+rVV10 single point with independent-particle optics, 2 runs (40 atoms, 54 k-points): 22 s (1 k-point for the optics, 59 empty bands) and 4.5 min (92 empty bands) on 16 vCPUs (AMD EPYC).", "Together these used 88 vCPU-minutes."]}}